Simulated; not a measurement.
{"formula": "Ca2Pd3SnGe4", "space_group": "P-4m2", "property": "Mössbauer parameters", "of": {"nucleus": "119Sn"}, "method": {"name": "r²SCAN", "program": "dft", "known_error": "In our tests its isomer shifts missed 27 measured ones by 0.12 mm/s on average, and its splittings were typically a quarter off, and too large for tin(II)."}, "notes": ["The parameters are for atoms at rest. Velocities are for the γ ray of 23.87 keV. The splitting has the sign of eQVzz, for the excited level's tabulated quadrupole moment Q of −132 mb (Stone, IAEA, INDC(NDS)-0833, 2021).", "The isomer shift is against CaSnO₃ or SnO₂, from the density at the nucleus by a straight line that is fitted to the measured shifts of 27 sites. How well it ranks similar crystals hasn't been tested.", "Spin–orbit coupling is left out, which can move the gradients at and beside Sn. In our tests it moved some heavy elements' by next to nothing, and Bi's in Bi₂Se₃ by over half."], "values": {"sites": {"Sn": {"isomer_shift_mm_per_s": 1.77, "quadrupole_splitting_mm_per_s": 0.55, "Vzz_1e21_V_per_m2": -6.61, "asymmetry": 0, "Vzz_axis": "along c"}}}, "structure": {"cell": {"a": 4.202, "c": 11.183}, "sites": [["Ca", "2g", 0, 0.5, 0.2609], ["Pd", "1a", 0, 0, 0], ["Pd", "2g", 0, 0.5, 0.6281], ["Sn", "1b", 0.5, 0.5, 0], ["Ge", "1c", 0.5, 0.5, 0.5], ["Ge", "1d", 0, 0, 0.5], ["Ge", "2g", 0, 0.5, 0.8456]], "relaxed_in": "r²SCAN", "starting_structure": "a calculated one from the Alexandria database"}, "ground_state": {"method": "r²SCAN", "program": "dft", "energy_above_hull_meV_per_atom": 59, "magnetic_order": "none"}, "notes_on_the_results": {"notes": ["By Löwdin's projections, Sn's valence shell holds 1.26 s and 2.60 p electrons, of which the p orbital along the axis of Vzz holds 0.89 electrons, and the two across it 0.85 each on average. These counts move charge from anions to cations, so they compare only between sites with like neighbours, and to about 0.03 electron. In our tests an imbalance of under 0.2 electron followed the gradient poorly. In a few test crystals an s electron was worth about +3.6 mm/s of shift, and a p electron −0.4."]}, "run_times": {"this_property": ["r²SCAN single point with electric field gradients, 2 runs (10 atoms): 17 s (968 k-points) and 36 s (1,960 k-points) on 16 vCPUs.", "r²SCAN single point (10 atoms, 432 k-points): 37 s on 4 vCPUs (AMD EPYC).", "Together these used 17 vCPU-minutes."]}}